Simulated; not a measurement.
{"formula": "CsKCuCl4", "space_group": "P2_1/m", "property": "magnetic ground state among collinear orders", "method": {"name": "r²SCAN+U+rVV10 (U = 3 eV on Cu)", "program": "dft", "known_error": "It can choose the wrong order, or give one to a crystal that really has none, and on three antiferromagnets of divalent Cu in our tests, r²SCAN with a U made the strongest coupling 1.3 to 1.9 times the measured one. Its competing phases and elements may have used any of our builds. Put on one zero, their energies agreed within 0.13 meV per atom in nine of ten, but about one magnetic run in fifty ended in another state."}, "notes": ["The moments are spins alone, and a site's is that within a sphere whose radius is about 0.4 of its atom's shortest bond.", "A label such as Cl1 counts that element's sites, in the structure's order.", "In our tests on five chlorides and bromides, the gap in r²SCAN with a U was up to 1.5 eV too narrow."], "caution": "Some of these results are doubtful; see the notes after them.", "values": {"magnetic_order": "antiferromagnetic", "kind_of_order_is_decided_in_this_method": true, "net_moment_μB_per_formula_unit": 0.0, "site_moments_μB": {"Cu": [0.6, -0.6], "Cl1": [0.07, -0.07], "Cl2": [0.07, -0.07], "Cl3": [0.07, -0.07]}, "list_of_orders": [{"order": "the ground state's order (spins opposed in half of the Cu–Cu pairs at 5.74 Å, all at 6.03 Å and half at 6.47 Å)", "energy_meV_per_magnetic_atom": -0.7}, {"order": "spins opposed in half of the Cu–Cu pairs at 5.74 Å, none at 6.03 Å and half at 6.47 Å", "energy_meV_per_magnetic_atom": -0.6}, {"order": "spins opposed in all of the Cu–Cu pairs at 5.74 Å, all at 6.03 Å and none at 6.47 Å", "energy_meV_per_magnetic_atom": -0.1}, {"order": "spins opposed in all of the Cu–Cu pairs at 5.74 Å, all at 6.03 Å and all at 6.47 Å", "energy_meV_per_magnetic_atom": -0.1}, {"order": "parallel spins", "energy_meV_per_magnetic_atom": 0}]}, "structure": {"cell": {"a": 6.035, "b": 7.29, "c": 9.31, "beta": 100.45}, "sites": [["Cs", "2e", 0.2438, 0.25, 0.4082], ["K", "2e", 0.6715, 0.25, 0.9615], ["Cu", "2e", 0.1264, 0.25, 0.7906], ["Cl", "2e", 0.1926, 0.25, 0.0363], ["Cl", "2e", 0.7979, 0.25, 0.6362], ["Cl", "4f", 0.2798, 0.5177, 0.7463]], "relaxed_in": "r²SCAN+U+rVV10 (U = 3 eV on Cu)", "starting_structure": "a calculated one from the Alexandria database"}, "ground_state": {"method": "r²SCAN+U+rVV10", "program": "dft", "energy_above_hull_meV_per_atom": 34}, "notes_on_the_results": {"notes": ["By their coarse meshes of k-points, the list's energies can be several meV off.", "The lowest orders that were compared lie within 1 meV per magnetic atom of each other, so in this method the crystal would order only below about 10 K, if at all, unless other pairs of spins couple more strongly.", "Spins are opposed in half of the Cu–Cu pairs at 5.74 Å and in all at 6.03 Å. The spins form (1 1 −2) layers 1.4 to 2.1 Å apart, two up and two down.", "This is the lowest state found from 11 collinear starts. The list's distances and energies, per Cu, are from rougher runs with fewer k-points, on the structure relaxed from parallel spins. With the full k-points, and relaxed only where that promised a gain, this state lies 0.7 meV per Cu below parallel spins. Relaxing this order promised next to no gain, so its structure is the one to which the parallel start relaxed. The list leaves out further states, from 0.0 up.", "The electrons with a U may settle in several states, and this is the lowest that a search found in this cell."]}}